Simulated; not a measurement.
{"formula": "FeIr6Ga", "space_group": "P4/mmm", "property": "relaxed structure and formation energy", "method": {"name": "r²SCAN", "program": "dft", "known_error": "On magnetic metals in our tests, it missed measured formation enthalpies by 0.08 eV per atom and volumes by 2% on average. Its competing phases and elements may have used any of our builds. Put on one zero, their energies agreed within 0.13 meV per atom in nine of ten, but about one magnetic run in fifty ended in another state."}, "notes": ["A learned potential took the relaxation's first steps, and DFT finished it. No distortion of lower symmetry was looked for, except any that an order of spins or orbitals brings, so the crystal may be unstable against one.", "The values with spin–orbit coupling rest on a further run, with no atom moved and the spins started along c. All the others leave it out.", "The hull is built from a list of measured and predicted phases of these elements, in the same method. Most of those were relaxed by a learned potential and then loosely by DFT, which in a few left the potential's cell as it was.", "In our tests the cohesive energies of 22 transition metals missed by 0.4 eV per atom on average, and a compound carries its elements' errors in proportion.", "The states at the Fermi level are averaged over about 0.1 eV.", "A label such as Ir1 counts that element's sites, in the structure's order.", "The formation energy is relative to ferromagnetic bcc Fe, fcc Ir and α-Ga.", "Our list of phases has no other structure of this formula, so none was compared.", "r²SCAN puts the magnetic metals Cr, Fe and Co too low in energy beside many of their compounds, so one that has been made can seem unstable, most of all where that element is among its competing phases. In our tests, the formation energies of CoSb, Co₂P, Zr₂Co, HfCo₂, FeGe, FeSi and Cr₃Si lay about 0.1 to 0.2 eV per atom above measured ones, but those of Pt's alloys with Cr or Fe (CrPt₃, FePt, FePt₃ and Fe₃Pt) lay about as far below.", "r²SCAN can give a metal moments that are too large, or that the real one lacks, and can choose the wrong order."], "caution": "Some of these results are doubtful; see the notes after them.", "structure": {"cell": {"a": 3.838, "c": 7.61}, "sites": [["Fe", "1a", 0, 0, 0], ["Ir", "1c", 0.5, 0.5, 0], ["Ir", "1d", 0.5, 0.5, 0.5], ["Ir", "4i", 0, 0.5, 0.2458], ["Ga", "1b", 0, 0, 0.5]], "relaxed_in": "r²SCAN", "before_relaxation": {"source": "a calculated one from the Alexandria database", "space_group": "P4/mmm", "cell": {"a": 3.854, "c": 7.69}, "sites": [["Fe", "1a", 0, 0, 0], ["Ir", "1c", 0.5, 0.5, 0], ["Ir", "1d", 0.5, 0.5, 0.5], ["Ir", "4i", 0, 0.5, 0.2435], ["Ga", "1b", 0, 0, 0.5]]}}, "values": {"formation_energy_eV_per_atom": -0.083, "energy_above_hull_meV_per_atom": 96, "cohesive_energy_eV_per_atom": 6.36, "band_gap_eV": 0.0, "states_at_fermi_level_per_eV_per_atom": 0.9, "unenhanced_sommerfeld_coefficient_mJ_per_K2_per_mol_of_atoms": 2.11, "density_g_per_cm3": 18.95, "volume_Å3_per_atom": 14.01, "magnetic_order": "ferromagnetic", "kind_of_order_is_decided_in_this_method": false, "net_moment_μB_per_formula_unit": 3.53, "formation_energy_with_spin_orbit_eV_per_atom": -0.083, "band_gap_with_spin_orbit_eV": 0.0, "states_at_fermi_level_with_spin_orbit_per_eV_per_atom": 0.9, "dimensions_of_bonding": 3, "is_polar": false, "nearest_neighbours_Å": {"Fe–Ir": 2.68, "Ir–Ir": 2.68, "Ir–Ga": 2.71}, "neighbours": {"Fe": "12 Ir (8 at 2.68 and 4 at 2.71 Å) [cuboctahedron]", "Ir1": "8 Ir at 2.68 Å and 4 Fe at 2.71 Å [cuboctahedron]", "Ir2": "4 Ga at 2.71 Å and 8 Ir at 2.72 Å [cuboctahedron]", "Ir3": "2 Fe at 2.68 Å, 8 Ir (2 at 2.68, 4 at 2.71 and 2 at 2.72 Å) and 2 Ga at 2.72 Å [cuboctahedron]", "Ga": "12 Ir (4 at 2.71 and 8 at 2.72 Å) [cuboctahedron]"}, "shortest_distances_of_other_pairs_Å": {"Fe–Ga": 3.8, "Fe–Fe": 3.84, "Ga–Ga": 3.84}, "lowest_mixture_of_other_formulas": [{"formula": "FeIr7", "space_group": "Fm-3m", "share_of_atoms": 0.667, "formation_energy_eV_per_atom": -0.071, "structure_is_from": "Alexandria"}, {"formula": "Ir2FeGa", "space_group": "Fm-3m", "share_of_atoms": 0.167, "formation_energy_eV_per_atom": -0.35, "structure_is_from": "the Materials Project"}, {"formula": "IrGa", "space_group": "C2/m", "share_of_atoms": 0.167, "formation_energy_eV_per_atom": -0.441, "structure_is_by_analogy": true}], "energy_above_that_mixture_meV_per_atom": 96}, "notes_on_the_results": {"notes": ["The IrGa in the mixture lies 11 meV per atom below a measured form, which is in space group Pm-3m (COD 1523837).", "The magnetic order is undecided, since the lowest states are too close to rank with confidence."]}, "run_times": {"relaxation_and_ground_state": ["The learned potential PET-OMat, first guess at the structure, which DFT may not use (8 atoms): 10 s on 4 vCPUs (Intel Xeon).", "r²SCAN single point, 11 runs: from 9 s (8 atoms, 72 k-points, spin-polarised) to 27 s (8 atoms, 800 k-points, spin-polarised) on 4 vCPUs (AMD EPYC), summing to 3.2 min.", "r²SCAN single point, 4 runs (spin-polarised): from 13 s (16 atoms, 250 k-points, light settings) to 26 s (16 atoms, 400 k-points) on 16 vCPUs (AMD EPYC), summing to 79 s.", "r²SCAN relaxation, 4 runs (spin-polarised): from 17 s (8 atoms, 384 k-points, 5 steps) to 28 s (16 atoms, 200 k-points, 5 steps) on 16 vCPUs (AMD EPYC), summing to 90 s.", "r²SCAN single point with band energies (8 atoms, 800 k-points, bands at 175 k-points, spin-polarised): 16 s on 16 vCPUs (AMD EPYC).", "r²SCAN single point with density of states (8 atoms, 216 k-points, 1,728-point k-mesh for the density of states, spin-polarised): 14 s on 16 vCPUs (AMD EPYC).", "r²SCAN+SOC single point with density of states (8 atoms, 216 k-points, 1,728-point k-mesh for the density of states): 24 s on 16 vCPUs (AMD EPYC).", "Together these used 73 vCPU-minutes."]}}